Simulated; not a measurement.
{"formula": "Ca2(SO4)2·H2O", "space_group": "P3_1", "property": "refractive index and optical absorption", "method": {"name": "r²SCAN by independent particles, moved to HSE06's gap, without excitons, local fields, phonons or spin–orbit coupling", "program": "dft", "known_error": "In our tests on 54 crystals with direct gaps over 1.2 eV, it missed the refractive index measured below the gap by 3% on average, while Abbe numbers were about a quarter too high, and absorption near the edge was often only half the measured."}, "notes": ["The onsets share the error of HSE06's gap. In our tests on 19 crystals other than halides to which it gave over 6 eV, HSE06 missed the measured gap, mostly an edge of absorption, by 0.65 eV on average, and was usually too narrow.", "The remaining notes are on the crystal's structure and ground state.", "The gap in r²SCAN is typically 20 to 30% too narrow, by our tests."], "caution": "The crystal's structure or ground state is in some doubt; see the notes after the results.", "values": {"refractive_index_at_long_wavelengths": 1.58, "electronic_permittivity": 2.51, "refractive_index_at_589_nm": 1.6, "refractive_index_at_589_nm_by_polarisation": {"across c": 1.59, "along c": 1.6}, "birefringence_at_long_wavelengths": 0.012, "birefringence_at_589_nm": 0.012, "abbe_number": 80, "onset_of_direct_absorption_at_1_per_μm_eV": 8.23, "onset_above_band_gap_eV": 0.58, "onset_of_direct_absorption_at_10_per_μm_eV": 8.84, "direct_absorption_at_589_nm_per_μm": 0, "efficiency_of_an_ideal_solar_cell_0.5_μm_thick_by_direct_absorption_percent": 0.0}, "measured": ["Measured on (CaSO4)2H2O (bassanite, C2): refractive index 1.55 (at 589 nm, in the basal plane).", "Measured on (CaSO4)2(H2O) (bassanite, C2): refractive index 1.558 (single crystal, at 589 nm, in the basal plane).", "Measured on CaSO4(H2O)0.5 (alloy, bassanite, C2): refractive index 1.586 (at 589 nm, along c, synthetic hemihydrate).", "Measured on Ca2(SO4)2(H2O) (bassanite, C2): refractive index 1.57 (at 589 nm, greatest principal value).", "Measured on (CaSO4)2(H2O) (bassanite, C2): refractive index 1.586 (single crystal, at 589 nm, along c).", "Measured on (CaSO4)2(H2O) (hexagonal-R, soluble-anhydrite type): refractive index 1.586 (at 589 nm, along c, artificial)."], "structure": {"cell": {"a": 6.941, "c": 12.917}, "sites": [["Ca", "3a", 0.0223, 0.5158, 0], ["Ca", "3a", 0.0097, 0.434, 0.5175], ["H", "3a", 0.0599, 0.9915, 0.8584], ["H", "3a", -0.0545, 0.8312, 0.2227], ["S", "3a", 0.0117, 0.4687, 0.76], ["S", "3a", 0.4817, 0.034, 0.9235], ["O", "3a", 0.0288, 0.098, 0.534], ["O", "3a", 0.0957, 0.4082, 0.3373], ["O", "3a", 0.1481, 0.642, 0.683], ["O", "3a", 0.1223, 0.6066, 0.179], ["O", "3a", 0.1508, 0.418, 0.8288], ["O", "3a", 0.4205, 0.1819, 0.8688], ["O", "3a", 0.4179, 0.1461, 0.3664], ["O", "3a", 0.4558, 0.2987, 0.6407], ["O", "3a", 0.4532, 0.3462, 0.1615]], "relaxed_in": "r²SCAN", "starting_structure": "a calculated one from the Materials Project"}, "ground_state": {"method": "r²SCAN", "program": "dft", "energy_above_hull_meV_per_atom": 25, "magnetic_order": "none"}, "notes_on_the_results": {"notes": ["Every transition is moved up by 1.20 eV, which makes the least direct gap 7.65 eV, as in HSE06. That is also its band gap.", "The transition across r²SCAN's least direct gap, at Γ, is forbidden or nearly so: its Kane energy 2|p|²/m is under 0.01 eV. The first transition at that point whose mean Kane energy is 1 eV or more lies 1.68 eV higher.", "Direct absorption that is under 1 per μm, but can still matter in a thick piece, begins at the least direct gap of 7.65 eV.", "Some polarisation reaches 1 per μm at 8.11 eV, and at 8.44 eV all of them do, a spread of 0.33 eV. By axis, it is first reached at 8.44 eV across c and 8.11 eV along c.", "Up to 15 eV, the mean ε₂, smoothed by 0.1 eV, has peaks of 2.4 at 10.1 eV and 4.1 at 11.9 eV.", "The remaining notes are on the crystal's structure and ground state.", "Started from a learned potential's guess instead, DFT relaxes the crystal into another form, with space group P3_1 and 11.64 Å³ per atom, which is 9 meV per atom lower.", "Another structure of this formula, a measured one (COD 9012209) in space group C2, lies 16 meV per atom below the crystal."]}, "run_times": {"this_property": ["HSE06 single point with band energies (45 atoms, 12 k-points, bands at 3 k-points): 56 s on 16 vCPUs (AMD EPYC).", "r²SCAN single point with independent-particle optics (45 atoms, 36 k-points, 292 bands, k·p interpolation between the k-points): 43 s on 16 vCPUs (AMD EPYC).", "r²SCAN single point with independent-particle optics (45 atoms, 36 k-points, 1 k-point for the optics, 116 empty bands): 24 s on 16 vCPUs (AMD EPYC).", "Together these used 33 vCPU-minutes."]}}